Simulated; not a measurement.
{"formula": "La2Ni3AuGa4", "space_group": "P-4m2", "property": "orbital make-up of the electronic states", "method": {"name": "r²SCAN, with Löwdin's projections of the states", "program": "our DFT code", "known_error": "In our tests on 61 crystals, our DFT code and VASP agreed within 0.05 eV on a centre and 1 point on a share nine times in ten, but another choice of orbitals often changes a share by 10 to 60% of itself, and typically moves a centre by 0.1 eV, or by 0.3 for an early metal's d and 0.7 for a metal's p."}, "notes": ["Our DFT code projects the states on free atoms' orbitals, made orthogonal by Löwdin's method, and our own script averages over energy, so counts and shares are approximate.", "A shell's centre is the mean energy of the middle 80% of its filled states, over all its element's atoms, and its marks are the means around their 10% and 90% points. Its count includes its share of the bonds, so a formally empty shell has one too.", "Energies are from the Fermi level, and states are counted down to −12 eV, or −17 for La 5d, Ga 4s and Ga 4p. A shell may have gaps between its marks, so its centre is a mean and needn't be a level. Weight in a distant band can pull a mark far out, and the centre too.", "Densities of states are of both spins, and are converged to about 5%, except beside narrow peaks and in dips. Those at the Fermi level are averaged over about 0.1 eV, so beside a steep edge they take in its tail.", "The rest of the states lies in shells that aren't named, such as most elements' outer s, or in no orbital, as between the atoms. Most metals' empty p shells aren't projected on, so their neighbours' counts and shares take in part of that weight.", "The d shell of La is wide enough to take in part of the neighbours' states, so its weight in the filled states and at the Fermi level can be too high.", "The f shell of La is empty in the free atom, so its count is mixed in from other states, and its weight in the filled states and at the Fermi level depends much on the projection.", "These states are calculated without spin–orbit coupling, which would split Au 5d."], "values": {"filled_shells": {"La 5d": {"electrons_per_atom": 2.2, "centre_eV": -2.52, "lower_mark_eV": -6.9, "upper_mark_eV": -0.2}, "La 4f": {"electrons_per_atom": 0.2, "centre_eV": -1.62, "lower_mark_eV": -4.7, "upper_mark_eV": -0.2}, "Ni 3d": {"electrons_per_atom": 8.9, "centre_eV": -1.68, "lower_mark_eV": -2.6, "upper_mark_eV": -0.8}, "Au 5d": {"electrons_per_atom": 9.5, "centre_eV": -5.26, "lower_mark_eV": -6.4, "upper_mark_eV": -3.7}, "Ga 4s": {"electrons_per_atom": 1.2, "centre_eV": -6.48, "lower_mark_eV": -8.5, "upper_mark_eV": -2.4}, "Ga 4p": {"electrons_per_atom": 2.3, "centre_eV": -2.75, "lower_mark_eV": -7.3, "upper_mark_eV": -0.4}}, "states_at_the_fermi_level_per_eV_per_atom": 0.72, "mean_states_per_eV_per_atom_in_ranges_from_the_fermi_level": {"−1.5 to 0 eV": 0.99, "−0.3 to 0 eV": 0.84, "0 to 0.3 eV": 0.64, "0 to 1.5 eV": 0.47}, "shares_at_the_fermi_level_percent": {"Ga 4p": 34, "Ni 3d": 26, "La 5d": 25, "Ga 4s": 3, "La 4f": 3, "Au 5d": 2, "the rest": 7}, "states_at_the_fermi_level_per_eV_per_atom_of_its_element": {"La 5d": 0.9, "La 4f": 0.09, "Ni 3d": 0.63, "Au 5d": 0.15, "Ga 4s": 0.051, "Ga 4p": 0.61}}, "structure": {"cell": {"a": 4.259, "c": 10.036}, "sites": [["La", "2g", 0, 0.5, 0.2572], ["Ni", "1a", 0, 0, 0], ["Ni", "2g", 0, 0.5, 0.6228], ["Au", "1b", 0.5, 0.5, 0], ["Ga", "1c", 0.5, 0.5, 0.5], ["Ga", "1d", 0, 0, 0.5], ["Ga", "2g", 0, 0.5, 0.8617]], "relaxed_in": "r²SCAN", "starting_structure": "a calculated one from the Alexandria database"}, "ground_state": {"method": "r²SCAN", "program": "our DFT code", "energy_above_hull_meV_per_atom": 59, "magnetic_order": "none"}, "notes_on_the_results": {"notes": ["Within 1.5 eV of the Fermi level the density of states, per eV and atom and averaged over about 0.1 eV, is highest (3.02) at the lower end of that range. Within 1.5 eV of the Fermi level it is lowest (0.33) at +1.30 eV."]}, "run_times": {"this_property": ["Our DFT code, r²SCAN single point with density of states (10 atoms, 256 k-points, 1,792-point k-mesh for the density of states): 34 s on 16 vCPUs (AMD EPYC)."]}}